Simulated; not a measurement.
{"formula": "Sr2MgAl", "space_group": "Fm-3m", "property": "optical response and colour of a metal", "method": {"name": "r²SCAN", "program": "dft", "known_error": "In our tests on 21 metals, its reflectance near 633 nm missed the measured one by 4 percentage points in the median, but by 19 to 28 in copper, TiN and AuAl₂, and in an earlier test by 38 in VN."}, "notes": ["The spectrum is that of independent particles, without local fields or spin–orbit coupling. The free electrons' damping isn't calculated, but taken as 0.1 eV. The transitions between bands are smeared by 0.1 eV, and their lifetimes, which would smooth peaks and dips, are left out.", "A reflectance is a flat surface's at normal incidence, and the colour is that of its mirror reflection in daylight. They and ε are means over polarisations. The film is free-standing and has that mean ε, and the sunlight is AM1.5G. The sphere is far smaller than the wavelength, and a value for a range is a mean over photon energy.", "The lowest plasmon is taken as the first energy at which ε₁ rises through zero with an ε₂ under 2, or under 5 if that zero is sharp. The strongest peak of energy loss can lie far higher. Over 8 eV ε₁ often grazes zero, so the plasmon can be many eV wide, and another zero could have counted. Its energy hasn't been tested against measurement."], "values": {"unscreened_plasma_energy_of_free_electrons_eV": 4.05, "lowest_plasmon_eV": 10.06, "interband_onset_eV": null, "reflectance_percent": {"450 nm": 64, "550 nm": 67, "633 nm": 59, "650 nm": 58}, "permittivity_at_633_nm": {"ε1": -5.3, "ε2": 19}, "interband_ε2": {"0.5 eV": 43, "0.75 eV": 28, "1 eV": 13, "1.25 eV": 13, "1.5 eV": 17, "2 eV": 19, "3 eV": 5.0, "5 eV": 1.9}, "plasmonic_quality_−ε1/ε2_at_633_nm": 0.27, "colour_CIELAB": {"L*": 85, "a*": -7, "b*": 1, "C*": 7}, "sunlight_absorbed_by_an_opaque_piece_percent": 39, "daylight_through_a_10_nm_film_percent": 27, "absorption_of_a_small_sphere_in_water_um2_per_um3": {"400 to 700 nm": 27, "700 to 1350 nm": 8.0}, "mean_interband_ε2_from_800_to_2500_nm": 21}, "structure": {"cell": {"a": 8.102}, "sites": [["Sr", "8c", 0.25, 0.25, 0.25], ["Mg", "4a", 0, 0, 0], ["Al", "4b", 0.5, 0.5, 0.5]], "relaxed_in": "r²SCAN", "starting_structure": "a calculated one from the Alexandria database"}, "ground_state": {"method": "r²SCAN", "program": "dft", "energy_above_hull_meV_per_atom": 82, "magnetic_order": "none"}, "notes_on_the_results": {"notes": ["The mean ε₁ first rises through zero at 1.33 eV, but with an ε₂ of 16 that is too damped to count as a plasmon. The lowest zero that is sharp, or has little loss, is the plasmon at 10.06 eV.", "Up to 8 eV, the mean ε₂ of the transitions between bands has local peaks of 20 at 1.8 eV, 5.3 at 4.1 eV and 1.7 at 7.4 eV. It is already over 1 at 0.3 eV, the lowest energy that is looked at, so no onset is given. A clear window, in which it stays under 1 just above the plasmon, is looked for only where the plasmon lies under 5 eV.", "Between 0.5 and 5 eV, a small sphere of it in water absorbs with its most prominent peak at 4.91 eV, where its cross-section for each volume is 255 μm² per μm³ and ε is −3.1 + 2.0i. The sphere's plasmon needs ε₁ near −3.5 and a small ε₂."]}, "run_times": {"this_property": ["r²SCAN single point with independent-particle optics (4 atoms, 432 k-points, 64 bands, k·p interpolation between the k-points): 20 s on 4 vCPUs (AMD EPYC)."]}}